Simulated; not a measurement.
{"formula": "CuAsSe", "space_group": "Pbcn", "property": "band gap", "method": {"name": "HSE06, without phonons or spin–orbit coupling", "program": "dft", "known_error": "In our tests on 80 compounds of Cu or Ag, HSE06 missed the measured gap by 0.35 eV on average, and was usually too narrow."}, "values": {"band_gap_eV": 0.63, "gap_type": "direct", "valence_top_at": "Γ", "conduction_bottom_at": "Γ", "least_direct_gap_eV": 0.63, "band_gap_with_spin_orbit_eV": null}, "structure": {"cell": {"a": 11.785, "b": 6.786, "c": 19.265}, "sites": [["Cu", "8d", 0.1674, 0.1843, 0.1396], ["Cu", "8d", 0.1684, 0.4759, 0.3056], ["Cu", "8d", 0.1699, 0.1426, 0.4714], ["As", "8d", 0.015, 0.0024, 0.684], ["As", "8d", 0.016, 0.3511, 0.8539], ["As", "8d", 0.0167, 0.3225, 0.5169], ["Se", "8d", 0.1656, 0.1434, 0.3471], ["Se", "8d", 0.1661, 0.4819, 0.6814], ["Se", "8d", 0.1665, 0.1874, 0.0152]], "relaxed_in": "r²SCAN", "starting_structure": "a measured one from the Crystallography Open Database"}, "ground_state": {"method": "r²SCAN", "program": "dft", "energy_above_hull_meV_per_atom": 0, "band_gap_eV": 0.08, "magnetic_order": "none"}, "notes_on_the_results": {"notes": ["HSE06 with spin–orbit coupling wasn't run, since it would probably need more memory than a run is given here."]}, "run_times": {"this_property": ["HSE06 single point with band energies, 2 runs (72 atoms, 4 k-points): 92 s (bands at 1 k-point) and 3.9 min (bands at 5 k-points) on 32 vCPUs (AMD EPYC).", "HSE06 single point (72 atoms, 4 k-points): 11 min on 32 vCPUs (AMD EPYC).", "r²SCAN+SOC single point with band energies (72 atoms, 24 k-points, with a search for the band edges over many further k-points): 5.8 min on 16 vCPUs (AMD EPYC).", "Together these used 10 vCPU-hours.", "Of these, the runs added for a study of the band edges with spin–orbit coupling (methods run: r²SCAN+SOC) used 92 vCPU-minutes.", "A calculation may also rest on runs that weren't added for it."]}}